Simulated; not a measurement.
{"formula": "K3LiU2S6", "space_group": "C2/m", "property": "electric field gradients and quadrupole couplings", "method": {"name": "r²SCAN+rVV10", "program": "dft", "known_error": "In our tests on 74 crystals, none a known magnet or with a U, 83 quadrupole couplings lay typically 10% from the measured ones, but small ones can be far off, and in four salts with nearly degenerate d orbitals Fe's Mössbauer splittings were mostly 1.6 to 3 times too large."}, "notes": ["The gradients are for atoms at rest. Vzz is the tensor's principal value of largest size. A coupling is the size of eQVzz/h, for the isotope's tabulated quadrupole moment Q (Stone, IAEA, INDC(NDS)-0833, 2021). A site's number counts its element's sites in the structure's order.", "Spin–orbit coupling is left out, which can move the gradients at and beside U. In our tests it moved some heavy elements' by next to nothing, and Bi's in Bi₂Se₃ by over half.", "The gradients are those of the magnetic state, whose order, uneven filling of the orbitals or slight distortion can give a site a gradient or an asymmetry that the structure's symmetry forbids. Where it makes a site's atoms differ, the largest is given. An NQR line leaves out the hyperfine field of that order, which would split it.", "The remaining notes are on the crystal's structure and ground state.", "A partly filled 5f shell has several states in r²SCAN, and a calculation can end in one that is up to 0.1 eV per atom above the lowest, with another gap and another ranking of the magnetic orders.", "The ground state's moments on uranium are the spins alone, without the orbital moments that spin–orbit coupling brings. The real moments on uranium, and their order, may be quite different, or they may vanish.", "r²SCAN puts the filled 5f levels of uranium too high and the empty ones too low, which can close a gap, and then makes its magnetic order unreliable.", "The ground state's two gaps alone don't show whether spin–orbit coupling has inverted the bands.", "r²SCAN+rVV10 can give a metal moments that are too large, or that the real one lacks, and can choose the wrong order."], "caution": "Some of these results are doubtful; see the notes after them.", "values": {"sites": {"K1": {"Vzz_1e21_V_per_m2": -2.25, "asymmetry": 0.05, "isotope": "39K", "quadrupole_coupling_size_MHz": 3.28, "highest_NQR_line_MHz": 1.64}, "K2": {"Vzz_1e21_V_per_m2": -2.06, "asymmetry": 0.05, "isotope": "39K", "quadrupole_coupling_size_MHz": 3.01, "highest_NQR_line_MHz": 1.5}, "Li": {"Vzz_1e21_V_per_m2": 0.03}, "U": {"Vzz_1e21_V_per_m2": null}, "S1": {"Vzz_1e21_V_per_m2": 0.47, "asymmetry": 0.62, "isotope": "33S", "quadrupole_coupling_size_MHz": 0.79, "highest_NQR_line_MHz": 0.42}, "S2": {"Vzz_1e21_V_per_m2": 0.51, "asymmetry": 0.14, "isotope": "33S", "quadrupole_coupling_size_MHz": 0.853, "highest_NQR_line_MHz": 0.428}}}, "structure": {"cell": {"a": 6.991, "b": 12.11, "c": 7.584, "beta": 107.71}, "sites": [["K", "2a", 0, 0, 0], ["K", "4g", 0, 0.341, 0], ["Li", "2d", 0, 0.5, 0.5], ["U", "4h", 0, 0.1672, 0.5], ["S", "4i", 0.2205, 0, 0.7002], ["S", "8j", 0.2423, 0.3255, 0.7045]], "relaxed_in": "r²SCAN+rVV10", "starting_structure": "a calculated one from the Alexandria database"}, "ground_state": {"method": "r²SCAN+rVV10", "program": "dft", "energy_above_hull_meV_per_atom": 1, "magnetic_order": "ferromagnetic", "kind_of_order_is_decided_in_this_method": false}, "notes_on_the_results": {"notes": ["In 10²¹ V/m², Vzz comes out as +6.47 (asymmetry 0.20) at U. That isn't given as a value, since the f shell may be partly filled, and this calculation can't be relied on for which of its orbitals are filled.", "At K1, K2, S1 and S2, a coarser mesh of k-points may change the gradient by up to a quarter, or by 0.04 × 10²¹ V/m² where it is small.", "At Li the asymmetry comes out as 0.29, with Vzz at 65° to its shortest bond (to S), and 7Li's coupling and highest NQR line as 0.032 and 0.016 MHz. Only Vzz is given as a value, and it shows only that the gradient is near zero, since in a metal so small a one may be mostly the k-mesh's noise.", "The remaining notes are on the crystal's structure and ground state.", "The magnetic order is undecided, since the lowest states are too close to rank with confidence.", "The ground state's bands, in r²SCAN+rVV10, touch or overlap only slightly, and that functional can close a real gap."]}, "run_times": {"this_property": ["r²SCAN+rVV10 single point with electric field gradients, 2 runs (12 atoms, spin-polarised): 1.9 min (294 k-points) and 4.1 min (648 k-points) on 16 vCPUs (Intel Xeon)."]}}